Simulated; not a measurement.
{"step": "Al(CH3CH(CH2)CH3)* + H* → Al* + CH3CH(CH3)CH3*", "abbreviations": {"CH3CH(CH2)CH3": "isobutyl, C4H9"}, "face": "IrAl(110)", "about": "Part of a network of reactions for the thermal atomic layer deposition of IrAl on itself. The slab was cut from the crystal at rev-vdW-DF2's lattice (a = 3.006 Å), and is 6.5 Å thick, with its lowest 50% of atoms held and Al and Ir outermost. In rev-vdW-DF2 it had the lowest surface energy, by only 1 to 3%, of 8 endings of 5 low-index faces that aren't polar, each in its smallest cell, at chemical potentials midway between those of the film's equilibria with its two neighbouring solids. In rev-vdW-DF2's tests of this slab with Cl, CO and an adatom, a finer k-mesh than the energies' moved an energy of adsorption by up to 0.04 eV (2.2%), a wider cell (where the site was the same) by 0.02 eV (1.0%), and more held layers by 0.08 eV (4.1%), where the percentages are of those energies' mean size.", "method": "Plane-wave PAW DFT in our DFT code. rev-vdW-DF2 made the structures and vibrations, from starts that learned potentials proposed, and r²SCAN+rVV10, optB88-vdW and RPBE are single points on those structures. optB88-vdW is close kin to rev-vdW-DF2, so their agreement shows little, and RPBE has no dispersion, so it binds large fragments too weakly. A star marks what is adsorbed. Each fragment is alone in its cell on a clean face, where a film that grows is crowded and rough. Energies are electronic, with no zero-point energy unless they say so. The slab is Al32Ir32, with its lowest 32 atoms held, in a cell of 1.02 nm² by 25 Å, with a dipole correction. Its k-mesh is 2×2 shifted for structures and 3×3 for energies, which are extrapolated from a Gaussian smearing of 0.2 eV. Each energy had a search for lower electronic states. rev-vdW-DF2's also tested for a magnet, and the other methods have spin only where it found one. Wavenumbers are with the slab held still, so by the reduced mass the stretch of a bond to one of its atoms is too low, by up to about half where that atom is much the lighter. Reactants and products are each at their lowest found, and apart, from runs that aren't among those timed here. Atoms count as bonded within 1.22 times the sum of their covalent radii plus 0.1 Å, and hollows of different stacking aren't told apart.", "search": "The learned potential PET-MAD began 18 scans and 40 guesses with the bonds half made, and refined the lowest, which it also tried at 24 other places. Another learned potential climbed from 32 copies of the lowest tops. DFT tried 4 of the lowest paths, and a lower one may exist. Moves between sites and conformers are taken to be faster than the step. One calculator jumped between all these structures, which is the likely cause of any warning on its trajectory's energy.", "known_errors": ["Against 15 barriers of small molecules on Ru, Rh, Ir and NiAl, derived from measurements (three are those of functionals that match molecular beams, one of them RPBE), the mean absolute error was 0.41 eV (46% of the mean size) in rev-vdW-DF2, 0.50 (55%) in r²SCAN+rVV10, 0.35 (39%) in optB88-vdW and 0.16 (18%) in RPBE. On average rev-vdW-DF2 put the 7 from the gas 0.56 eV (77%) too low, the 5 splittings on the surface 0.29 eV (31%) too low and the 3 recombinations 0.28 eV (22%) too high. In rev-vdW-DF2, 29 differences between them of over 0.2 eV (0.87 on average) were 58% off, and 86% had the right sign. So rev-vdW-DF2 missed our pass mark (0.2 eV and 25%, with differences under 50% off and 85% right in sign). RPBE met it. Trends between faces are barely tested. No measured case had a halogen, a precursor or a large ligand, or was on Mo or a silicide.", "In all 26 whole reactions that were checked against tabulated enthalpies (of metal halides, carbonyls and RuO₄), all four methods put the way from the gaseous precursor to the film too far uphill, by a mean 1.6 to 1.9 eV a molecule (47% to 57% of the mean size). Their spread doesn't show this error, and how it's shared among the steps is unknown.", "A random 162 steps were searched again on PET-MAD alone, about three times as hard and from another seed. In rev-vdW-DF2 its top was over 0.1 eV lower (about 14% of a typical barrier) in 24, and that much higher in 11. Only 10 of the lower ones were converged saddles that lead to the products, and those were at most 0.5 eV lower.", "As a test of the program alone, VASP made r²SCAN+rVV10 single points on the same structures for 1099 steps of smaller fragments without spin. Its barriers differed from our DFT code's by a mean 0.004 eV (0.6% of their mean size), and by at most 0.03."], "outcome": "The top is a saddle that was converged on DFT's forces, with a negative curvature along its mode. DFT relaxations from its two sides gave the structures before and after it. Those could stop at 0.05 eV/Å, so either may be a shelf and no true minimum.", "top_above_the_reactants_eV": {"rev-vdW-DF2": 1.82, "r²SCAN+rVV10": 1.88, "optB88-vdW": 1.88, "RPBE": 1.95, "range": "0.13 eV, 7% of their mean size (0.06 eV without RPBE)"}, "reaction_energy_eV": {"rev-vdW-DF2": 0.64, "r²SCAN+rVV10": 0.77, "optB88-vdW": 0.62, "RPBE": 0.9, "range": "0.28 eV, 38% of their mean size (0.15 eV without RPBE)", "signs": "agree"}, "rates": {"about": "By transition-state theory, at kT/h over the highest in free energy of the top and the two sides, with no tunnelling, diffusion or count of equivalent paths. Where two fragments meet, a constant is per site, and is to be multiplied by both coverages. The adsorbate's atoms vibrate harmonically on a rigid slab, with imaginary modes and those under 50 cm⁻¹ raised to that, which understates the entropy of what is loosely bound.", "°C": [200, 300, 400], "forward": {"rev-vdW-DF2_zero_point_change_to_the_top_eV": -0.03, "rev-vdW-DF2_prefactor_over_the_top_at_300_°C_per_s": "2.2e+12", "log10_rate_constant_per_s": {"rev-vdW-DF2": [-6.7, -3.4, -1.0], "r²SCAN+rVV10": [-7.4, -4.0, -1.5], "optB88-vdW": [-7.4, -3.9, -1.5], "RPBE": [-8.2, -4.6, -2.0], "range": [1.5, 1.2, 1.0], "range_without_RPBE": [0.7, 0.6, 0.5]}}, "backward": {"rev-vdW-DF2_zero_point_change_to_the_top_eV": -0.11, "rev-vdW-DF2_prefactor_over_the_top_at_300_°C_per_s": "2.2e+12", "log10_rate_constant_per_s": {"rev-vdW-DF2": [1.0, 3.0, 4.4], "r²SCAN+rVV10": [1.7, 3.6, 4.9], "optB88-vdW": [0.0, 2.2, 3.8], "RPBE": [2.3, 4.1, 5.4], "range": [2.3, 1.9, 1.6], "range_without_RPBE": [1.7, 1.4, 1.1]}}}, "in_rev-vdW-DF2": {"apart": {"Al(CH3CH(CH2)CH3)*": "Al to 2 Al and 2 Ir", "H*": "H to 1 Ir", "Al*": "Al to 2 Al and 2 Ir", "CH3CH(CH3)CH3*": "no bond to the slab"}, "along_the_path": {"before": {"eV_against_the_top_on_the_structures_mesh": -1.72, "parting_Al1–C2_Å": 1.96, "forming_C2–H15_Å": 2.99, "bonded": "Al to 2 Al and 2 Ir; H to 1 Ir"}, "top": {"eV_against_the_top_on_the_structures_mesh": 0.0, "parting_Al1–C2_Å": 2.17, "forming_C2–H15_Å": 1.42, "bonded": "Al to 2 Al and 2 Ir"}, "after": {"eV_against_the_top_on_the_structures_mesh": -1.09, "parting_Al1–C2_Å": 5.2, "forming_C2–H15_Å": 1.1, "bonded": "Al to 2 Al and 2 Ir"}}, "at_the_top": {"bonds_to_the_slab_Å": {"Al1–Ir(s)": [2.36, 2.49], "Al1–Al(s)": [2.88, 2.88]}, "own_bonds_Å": {"Al1–C2": 2.17, "C2–C5": 1.55, "C5–C7": 1.53, "C5–C11": 1.53, "Al1–H15": 1.74}, "bader_charge_e": 1.23, "bader_charges_e": {"Al1": 1.62, "C2": -0.48, "C5": 0.08, "C7": 0.02, "C11": 0.03}, "work_function_eV": {"clean": 5.22, "with_it": 4.11}, "d_band_centre_of_the_bonded_atoms_when_clean_eV": -1.69, "largest_move_of_a_slab_atom_Å": 0.14, "wavenumbers_cm-1": "1257i 23 47 70 90 133 140 206 237 243 276 354 391 403 451 508 789 894 913 930 943 985 1058 1129 1146 1182 1308 1321 1349 1360 1371 1430 1434 1446 1452 1636 2850 2867 2917 2933 2955 2973 2997 3007 3008", "structure_Å": "Al1 0.00 0.00 1.75; C2 0.66 1.35 3.32; H3 -0.32 1.83 3.49; H4 0.76 0.48 4.01; C5 1.83 2.32 3.62; H6 1.91 3.02 2.77; C7 3.14 1.54 3.71; H8 3.32 0.92 2.81; H9 3.12 0.85 4.58; H10 4.00 2.22 3.83; C11 1.56 3.12 4.89; H12 0.63 3.71 4.80; H13 1.45 2.46 5.77; H14 2.39 3.82 5.09; H15 0.95 1.44 1.94; Al(s) -1.74 1.36 -0.11; Al(s) 1.87 -1.19 -0.10; Ir(s) 0.95 1.33 -0.13; Ir(s) -0.81 -1.15 -0.14"}}, "run_times": ["a search for a fragment's poses with the learned potential PET-MAD (78 atoms): 417 s on 16 vCPUs (AMD EPYC).", "a search for a step's saddles with the learned potential PET-MAD (79 atoms): 906 s on 16 vCPUs (AMD EPYC).", "rev-vdW-DF2 search for a saddle and its ends in our DFT code, with the learned potential PET-MAD choosing the steps, 2 runs (79 atoms): 666 to 893 s each on 16 vCPUs (AMD EPYC, Intel Xeon).", "rev-vdW-DF2 relaxation of a slab in our DFT code (64 atoms): 18 s on 16 vCPUs (AMD EPYC).", "rev-vdW-DF2 single point on a slab in our DFT code, with a search for lower electronic states, 3 runs (64 to 79 atoms): 13 to 211 s each on 16 vCPUs (AMD EPYC).", "r²SCAN+rVV10 single point on a slab in our DFT code, with a search for lower electronic states, 2 runs (64 to 79 atoms): 79 to 118 s each on 16 vCPUs (AMD EPYC).", "optB88-vdW single point on a slab in our DFT code, with a search for lower electronic states, 2 runs (64 to 79 atoms): 30 to 41 s each on 16 vCPUs (AMD EPYC).", "RPBE single point on a slab in our DFT code, with a search for lower electronic states, 2 runs (64 to 79 atoms): 19 to 29 s each on 16 vCPUs (AMD EPYC).", "searches for saddles and their ends with a learned potential, and not DFT (79 atoms): 8 s on one shared H100.", "rev-vdW-DF2 force constants of an adsorbate by finite differences in our DFT code, 3 runs (79 atoms): 411 to 1,093 s each on 16 vCPUs (AMD EPYC, Intel Xeon)."]}